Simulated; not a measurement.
{"formula": "W3MoS8", "space_group": "P-6m2", "property": "vacancy", "of": {"defect": "W vacancy", "site": ["W", "1a", 0, 0, 0], "charge": 0}, "method": {"name": "r²SCAN+rVV10 supercell, relaxed in a fixed cell", "program": "dft", "known_error": "In 25 pure metals the vacancy's energy was 0.3 eV from the measured one on average and up to 1.1 eV off, and five vacancies other than O's in compounds with a gap were 0.2 to 1.1 eV too low; no alloy or metallic compound was checked, and of magnetic compounds only two oxides, whose O vacancies were 0.3 and 0.9 eV too high."}, "notes": ["It is in a supercell of 108 atoms that repeats every 9.5 Å.", "In the compound the chemical potential of W is at most its element's, and wherever it is lower, the vacancy costs less by as much.", "A hybrid might put the form with bonded anions lowest, since a functional without exact exchange favours holes that are spread out. HSE with 34.5% exact exchange and spin–orbit coupling puts the Te–Te pair of CdTe's Cd vacancy 0.52 eV under the tetrahedral form (Kavanagh et al., arXiv:2103.00984).", "This functional tends to spread holes that may really be localised, with a distortion and a deep level, and no starting structure was made to localise a single one.", "Only the neutral defect was calculated, though in a crystal with a gap a charged one may cost less.", "An element's sites are numbered in the order in which the structure lists them.", "The values leave out spin–orbit coupling."], "caution": "The crystal's structure or ground state is in some doubt; see the notes after the results.", "structure": {"cell": {"a": 3.171, "c": 24.954}, "sites": [["W", "1a", 0, 0, 0], ["W", "2h", "1/3", "2/3", 0.2503], ["Mo", "1b", 0, 0, 0.5], ["S", "2g", 0, 0, 0.1876], ["S", "2g", 0, 0, 0.3129], ["S", "2h", "1/3", "2/3", 0.0626], ["S", "2h", "1/3", "2/3", 0.4376]], "relaxed_in": "r²SCAN+rVV10", "starting_structure": "a calculated one from the Alexandria database"}, "values": {"formation_energy_with_its_atom_put_in_its_element_eV": 6.81, "the_same_with_no_atom_moved_eV": 7.06, "element_as": "bcc W (space group Im-3m)", "change_of_net_moment_muB": 0.0}, "ground_state": {"method": "r²SCAN+rVV10", "program": "dft", "energy_above_hull_meV_per_atom": 0, "magnetic_order": "none"}, "notes_on_the_results": {"notes": ["Of the sites that DFT relaxed, the cheapest is W1.", "Relaxing moves the nearest atoms: 6 S by 0.03 Å outwards.", "The crystal's gap in r²SCAN+rVV10 is 0.95 eV, and the vacancy leaves 2.0 empty states in it, about 0.6 eV above the valence band, and 4.0 holes in the valence band or near it. Electrons or holes crowd the band of so small a cell, and an estimate of that, 0.08 eV, has been taken off the energy.", "A learned potential (PET-OMat) gave DFT its first guesses, and found no other low minimum by pushing the atoms around this vacancy. 11 further starting structures for DFT had a new bond or two between the vacancy's anions. Those gave no clearly lower form. Also relaxed: W2 from its first guess, 0.03 eV higher (its largest move is W's 0.05 Å); W2 from a starting structure with bonded anions, 0.58 eV higher (its largest move is S's 1.62 Å and its shortest new contact is S–S at 2.05 Å); W1 from a starting structure with bonded anions, 0.59 eV higher (its largest move is S's 1.63 Å and its shortest new contact is S–S at 2.05 Å); W2 from a starting structure with bonded anions, 0.71 eV higher; W1 from a starting structure with bonded anions, 0.72 eV higher; W2 from a starting structure with bonded anions, 1.68 eV higher; W1 from a starting structure with bonded anions, 1.69 eV higher.", "The remaining notes are on the crystal's structure and ground state.", "The crystal's relaxation began in space group P3m1 with 12 atoms in the primitive cell, and ended within 0.03 Å of the higher symmetry of space group P-6m2.", "At its size, the gap in r²SCAN+rVV10 is typically 20 to 40% too narrow, by our tests, and can be under half the real one."]}, "run_times": {"this_property": ["The learned potential PET-OMat, relaxations of a supercell with a vacancy (107 atoms, 2 defect positions): 52 s on 16 vCPUs (AMD EPYC).", "r²SCAN+rVV10 relaxation in a fixed cell, 14 runs (9 k-points): from 54 s (107 atoms, 5 steps) to 5.1 min (107 atoms, 15 steps) on 16 vCPUs (AMD EPYC), summing to 34 min.", "r²SCAN+rVV10 single point, 30 runs (107 atoms): from 38 s (9 k-points) to 2.7 min (9 k-points, spin-polarised) on 16 vCPUs (AMD EPYC), summing to 51 min.", "r²SCAN+rVV10 single point, 2 runs (12 atoms): 10 s (81 k-points) and 20 s (288 k-points) on 4 vCPUs (AMD EPYC).", "Together these used 23 vCPU-hours.", "Its runs, timed or not, include those on the perfect crystal, but not any shared ones behind its element's energy."]}}